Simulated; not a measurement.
{"defect": "a vacancy of Si", "place": "2.1 Å into the Si₀.₅Ge₀.₅ from interface 1, the (001) interface of Si₀.₅Ge₀.₅ under Si", "stack": "Si₀.₅Ge₀.₅ on Si(001)", "series": ["the vacancy at site 102 in a stack of Si₀.₇₅Ge₀.₂₅ on Si(001), and in stacks of the same bonding, by the alloy's share of Ge"], "model": "The clean cell has 240 atoms and is 12.2 × 12.2 Å in the plane. It repeats 17 Å of Si₀.₅Ge₀.₅ and 16 Å of Si, with no vacuum. The cell is a coherent (001) superlattice of 17 Å of Si₀.₅Ge₀.₅ and 16 Å of Si, with Si's r²SCAN lattice constant in the plane (a = 5.444 Å). The Si₀.₅Ge₀.₅ is compressed by 1.9%. The alloy is quasi-random, with nearly its mean composition in each plane, and its band edges are those of a small cell that was chosen to match larger random ones'. It was built from the ideal lattices, and r²SCAN relaxed its atoms and, with the alloy ordered, its period.", "method": "Plane-wave PAW DFT in our DFT code, with waves that fade out about a cutoff of 510 eV and end at 561, the one k-point (¼, ¼, ¼) and 0.01 eV of Gaussian smearing. The meta-GGA r²SCAN and the screened hybrid HSE06 each relaxed all the atoms, at a fixed lattice. The learned potential PET-MAD, which knows no charge, relaxed 64 starts near this site and proposed 26 forms. Rough neutral single points, and then the relaxed states' orbitals, suggested which charges could be stable with the Fermi level between about -0.2 and 1.1 eV on HSE06's scale below. No charge past ±4 was tried, nor past ±2 in a cell that differs from the clean one only by an O atom or an added H. r²SCAN relaxed the likeliest forms, and some that were built by rule, with the charge +2, +1, 0, −1, −2, −3 or −4. In each charge that it held, it also relaxed any new form among the lowest two that another learned potential found from those forms and 32 or more distortions. That search had two rounds, whose starts and forms are counted together, repeats included. The second had more and other distortions, and handed up to twice as many forms to r²SCAN. HSE06 relaxed the lowest of them and further starts, with the charge 0, −1, −2 or −3. Each charge's lowest state was then solved again, in every functional, with a free spin and a search for lower electronic states. A charge counts only if it stays at the defect. Its periodic images are removed by this study's own solution of Komsa and Pasquarello's model, with a Gaussian charge and a fitted dipole between layers of calculated permittivity, lined up at the far atoms. As a check, HSE06 relaxed each state again in a cell of twice the area, without that search. A layer's band edges are calculated apart, in the same functional on a k-mesh, and lined up by the potential at its inner atoms. They are the bulk material's, and lack a thin layer's confinement, though a monolayer's are those of the lone sheet. A crystal's have r²SCAN's shift from spin–orbit coupling, which nothing else has, and a glass's lie in the tails of its bands. No energy has vibrations or temperature.", "known_errors": "Against 10 measured levels of dangling bonds at Si and SiC under SiO₂, HSE06 was 0.58 eV off on average (28% of the gap). That failed our check, as it did no better between like cases than predicting no change. On Si its +1/0 levels were on average 0.31 eV too low (28%), and its 0/−1 levels 0.13 eV too high (12%). On SiC those of a C adatom over a second-layer C, which may not be the measured centre, were 2.01 eV too high (62%). Against 46 measured levels of main-group defects in bulk crystals, placed in the middle of such stacks' channels, HSE06 gave a value for 43, and was 0.13 eV off on average (7% of the gap). That missed our marks, but beat predicting no change between like cases. Against 24 measured levels of transition metals placed likewise, HSE06 was 0.18 eV off on average (13% of the gap). That passed our check. Against 7 measured valence offsets of heterojunctions, HSE06 was 0.12 eV off on average (23% of their size). That missed our marks, but beat predicting no change between like cases. HSE06's isotropic hyperfine couplings were a median of 22% from 9 measured ones. That missed our marks, but beat predicting no change between like cases. This stack's HSE06 barrier for holes from Si₀.₅Ge₀.₅ into Si, as a mean over its interfaces, is 0.15 eV (42%) over one laboratory's measurement. A 4×4 k-mesh moved r²SCAN's formation energies of seven defects by up to 0.03 eV (about 1%) in a stack on Si that is 12 Å wide, and a Si vacancy's by 0.18 eV (about 5%) in one of 11 Å. The search for forms had one round unless the method says two, and it can miss a lower one, above all in a glass. After one round, a harder search put some charge over 0.1 eV lower in r²SCAN in 18 of 70 random defects, by 0.55 eV on average (19% of those formation energies) and up to 1.3. After two, a third round did so in 8 of 50 others, by 0.47 eV on average (23% of those formation energies) and up to 1.0. A state with fewer than two unpaired electrons had our DFT code's light search for lower electronic states, and its standard one lowered none of 180 such states. In 139 defects, VASP's r²SCAN levels on the same structures differed by 0.02 eV on average (0.8% of the first layer's HSE06 gap).", "notes": ["In charge −2 the atoms ended in different forms in HSE06 and r²SCAN, so part of their difference is one of structure.", "In HSE06 the conduction band of Si reaches into the gap of Si₀.₅Ge₀.₅, to 0.61 eV, so a level or a Fermi level over that lies in that band."], "conventions": "Edges, levels and orbitals count from each functional's own valence edge of Si₀.₅Ge₀.₅, where that layer comes nearest to the defect. A formation energy has the Fermi level there, and exchanges atoms with Si. A solid element has its r²SCAN structure, a dense k-mesh, and no spin unless it's Cr, Mn, Fe, Co or Ni. Atoms keep their numbers in the clean stack. The near atoms' places count from the defect's centre, with z across the layers. Each is at its periodic image nearest that, so a bond may cross the cell's edge. An IAO charge is an atom's charge in our DFT code's intrinsic atomic orbitals. A distortion includes any shift of whole layers against each other, which so small a cell can exaggerate.", "the_site_in_the_clean_stack_in_HSE06": {"atoms": [{"atom": "Si102", "bonds_angstrom": ["Si 2.346", "Si 2.347", "Si 2.360", "Ge 2.389"], "bond_angles_degrees": [107.1, 107.3, 109.0, 109.2, 111.9, 112.3], "iao_charge": 0.02}], "distances_between_its_neighbours_angstrom": [3.77, 3.83, 3.85, 3.86, 3.9, 3.91]}, "band_edges_eV": {"HSE06": {"Si₀.₅Ge₀.₅": {"valence": 0.0, "conduction": 0.73}, "Si": {"valence": -0.51, "conduction": 0.61}}, "HISS": {"Si₀.₅Ge₀.₅": {"valence": 0.0, "conduction": 0.98}, "Si": {"valence": -0.55, "conduction": 0.86}}, "TASK": {"Si₀.₅Ge₀.₅": {"valence": 0.0, "conduction": 0.72}, "Si": {"valence": -0.49, "conduction": 0.51}}, "r²SCAN": {"Si₀.₅Ge₀.₅": {"valence": 0.0, "conduction": 0.42}, "Si": {"valence": -0.48, "conduction": 0.28}}, "G₀W₀ from HSE06, in the bulk crystal, on HSE06's scale, with no like correction to the defect's levels": {"known_error": "G₀W₀'s edges aren't shown to be better than the hybrids'. It has no vertex terms or vibrations, its gap of Si is 1.41 eV, or 26% over the 1.12 measured at room temperature, and a start from r²SCAN made seven crystals' gaps 6 to 15% narrower.", "Si₀.₅Ge₀.₅": {"valence": -0.55, "conduction": 0.42}, "Si": {"valence": -1.06, "conduction": 0.35}}}, "lowest held charges as the Fermi level rises through the gap of Si₀.₅Ge₀.₅": {"HSE06": ["0", "−1", "−2"], "HISS": ["0", "−1", "−2"], "TASK": ["0", "−1", "−2"], "r²SCAN": ["0", "−1"]}, "charge_transition_levels": [{"charges": "0/−1", "eV": {"HSE06": 0.35, "HISS": 0.49, "TASK": 0.23, "r²SCAN": 0.15}, "against Si₀.₅Ge₀.₅": {"in the gap": ["HSE06", "HISS", "TASK", "r²SCAN"]}, "in_HSE06": {"both_charges_can_be_the_lowest": true, "mass_weighted_distortion_angstrom_root_u": 2.9, "from the edges of Si₀.₅Ge₀.₅, eV": {"over_valence": 0.35, "under_conduction": 0.38}, "from the edges of Si, eV": {"over_valence": 0.86, "under_conduction": 0.26}, "at the fixed atoms of charge 0": {"vertical_level_eV": 0.51, "relaxation_energy_eV": 0.16}, "at the fixed atoms of charge −1": {"vertical_level_eV": 0.2, "relaxation_energy_eV": 0.15}, "eV in a cell of twice the area": 0.36}}, {"charges": "−1/−2", "eV": {"HSE06": 0.66, "HISS": 0.91, "TASK": 0.6, "r²SCAN": 0.45}, "against Si₀.₅Ge₀.₅": {"in the gap": ["HSE06", "HISS", "TASK"], "over the conduction edge": ["r²SCAN"]}, "in_HSE06": {"both_charges_can_be_the_lowest": true, "mass_weighted_distortion_angstrom_root_u": 2.8, "from the edges of Si₀.₅Ge₀.₅, eV": {"over_valence": 0.66, "under_conduction": 0.07}, "from the edges of Si, eV": {"over_valence": 1.17, "under_conduction": -0.05}, "at the fixed atoms of charge −2": {"vertical_level_eV": 0.5, "relaxation_energy_eV": 0.16}, "eV in a cell of twice the area": 0.65}}], "U = E(q+1) + E(q−1) − 2E(q), in eV, by q": {"−1": {"HSE06": 0.31, "HISS": 0.42, "TASK": 0.37, "r²SCAN": 0.3}}, "charge_states": [{"charge": "0", "formation_energy_eV": {"HSE06": 3.27, "HISS": 3.93, "r²SCAN": 3.14}, "in_HSE06": {"net_spin_moment_mu_B": 0, "atoms": [{"atom": "Si117", "bonds_angstrom": {"Si127": 2.361, "Si121": 2.362, "Ge106": 2.564}, "bond_angles_degrees": [98.3, 99.2, 106.6], "iao_charge": 0.01, "iao_charge_in_the_clean_stack": 0.02}, {"atom": "Si112", "bonds_angstrom": {"Si130": 2.361, "Si122": 2.363, "Ge110": 2.537}, "bond_angles_degrees": [98.0, 98.8, 105.6], "iao_charge": 0.01, "iao_charge_in_the_clean_stack": 0.02}, {"atom": "Si92", "bonds_angstrom": {"Si90": 2.348, "Si81": 2.357, "Si109": 2.463}, "bond_angles_degrees": [101.8, 102.6, 106.3], "iao_charge": -0.02, "iao_charge_in_the_clean_stack": 0.0}, {"atom": "Ge97", "bonds_angstrom": {"Si82": 2.398, "Ge87": 2.455, "Si107": 2.543}, "bond_angles_degrees": [99.5, 100.0, 103.3], "iao_charge": -0.08, "iao_charge_in_the_clean_stack": -0.07}], "distances_across_the_defect_angstrom": {"Si117–Si112": 2.78, "Si92–Ge97": 2.96, "Si112–Ge97": 3.51, "Si117–Ge97": 3.51, "Si117–Si92": 3.63, "Si112–Si92": 3.64}, "largest_move_of_a_host_atom_angstrom": {"within 5 Å": 0.51, "beyond": 0.18}, "localised_orbitals": [{"eV": 0.52, "spin": "both", "filling": 0.0, "share_on_the_near_atoms": 0.59, "largest_shares": {"Si92": 0.17, "Ge97": 0.15, "Si107": 0.07, "Si109": 0.05}}, {"eV": 0.66, "spin": "both", "filling": 0.0, "share_on_the_near_atoms": 0.55, "largest_shares": {"Si117": 0.15, "Si112": 0.14, "Ge106": 0.06, "Ge110": 0.05}}], "included_correction_for_periodic_images_eV": 0.0, "near_atoms_angstrom": {"Si112": [-0.39, 1.33, 1.49], "Si117": [0.51, -1.3, 1.48], "Ge97": [1.39, 0.49, -1.41], "Si92": [-1.41, -0.49, -1.5], "Ge110": [-1.08, 3.3, 0.06], "Si109": [-3.3, -1.13, -0.06], "Ge106": [1.2, -3.31, 0.04], "Si107": [3.41, 1.16, -0.02], "Si121": [-1.13, -2.35, 2.83], "Si130": [-2.33, 1.2, 2.83], "Si90": [-2.37, 1.16, -2.86], "Si127": [2.46, -1.14, 2.8], "Si81": [-1.13, -2.39, -2.86], "Si122": [1.24, 2.4, 2.83], "Si82": [1.23, 2.4, -2.84], "Ge87": [2.42, -1.21, -2.86], "Si96": [-0.54, -4.14, -1.42]}}, "change of HSE06's formation energy in a cell of twice the area, eV": -0.04}, {"charge": "−1", "formation_energy_eV": {"HSE06": 3.62, "HISS": 4.42, "r²SCAN": 3.29}, "in_HSE06": {"net_spin_moment_mu_B": 1, "atoms": [{"atom": "Si117", "bonds_angstrom": {"Si121": 2.371, "Si127": 2.373, "Ge106": 2.566}, "bond_angles_degrees": [97.9, 98.0, 105.8], "iao_charge": 0.05, "iao_charge_in_the_clean_stack": 0.02}, {"atom": "Si112", "bonds_angstrom": {"Si130": 2.37, "Si122": 2.373, "Ge110": 2.536}, "bond_angles_degrees": [97.5, 97.7, 104.9], "iao_charge": 0.04, "iao_charge_in_the_clean_stack": 0.02}, {"atom": "Si92", "bonds_angstrom": {"Si90": 2.343, "Si81": 2.352, "Si109": 2.39}, "bond_angles_degrees": [104.1, 104.3, 104.9], "iao_charge": -0.13, "iao_charge_in_the_clean_stack": 0.0}, {"atom": "Ge97", "bonds_angstrom": {"Si82": 2.405, "Ge87": 2.467, "Si107": 2.479}, "bond_angles_degrees": [98.4, 99.3, 100.2], "iao_charge": -0.2, "iao_charge_in_the_clean_stack": -0.07}], "distances_across_the_defect_angstrom": {"Si117–Si112": 2.7, "Si92–Ge97": 3.2, "Si112–Ge97": 3.37, "Si117–Ge97": 3.38, "Si117–Si92": 3.58, "Si112–Si92": 3.6}, "largest_move_of_a_host_atom_angstrom": {"within 5 Å": 0.54, "beyond": 0.19}, "hirshfeld_spins": {"Si92": 0.25, "Ge97": 0.15, "Si107": 0.08, "Si109": 0.06}, "hyperfine_couplings_MHz": [{"atom": "Si92", "isotope": "Si-29", "isotropic": -372.0, "principal_values": [-428.7, -345.1, -342.1]}, {"atom": "Ge97", "isotope": "Ge-73", "isotropic": -182.1, "principal_values": [-193.9, -177.5, -175.1]}, {"atom": "Si107", "isotope": "Si-29", "isotropic": -84.8, "principal_values": [-104.5, -75.8, -74.0]}, {"atom": "Si109", "isotope": "Si-29", "isotropic": -40.8, "principal_values": [-51.7, -36.5, -34.3]}], "localised_orbitals": [{"eV": 0.2, "spin": "up", "filling": 1.0, "share_on_the_near_atoms": 0.58, "largest_shares": {"Si92": 0.16, "Ge97": 0.15, "Si107": 0.07, "Si109": 0.04}}, {"eV": 0.83, "spin": "down", "filling": 0.0, "share_on_the_near_atoms": 0.47, "largest_shares": {"Si92": 0.15, "Ge97": 0.09, "Si107": 0.05, "Si109": 0.04}}, {"eV": 0.91, "spin": "up", "filling": 0.0, "share_on_the_near_atoms": 0.5, "largest_shares": {"Si117": 0.14, "Si112": 0.13, "Ge106": 0.06, "Ge110": 0.05}}, {"eV": 0.92, "spin": "down", "filling": 0.0, "share_on_the_near_atoms": 0.51, "largest_shares": {"Si117": 0.14, "Si112": 0.12, "Ge106": 0.05, "Ge110": 0.05}}], "included_correction_for_periodic_images_eV": 0.03, "near_atoms_angstrom": {"Si117": [0.49, -1.27, 1.43], "Si112": [-0.37, 1.29, 1.45], "Ge97": [1.47, 0.52, -1.27], "Si92": [-1.55, -0.54, -1.42], "Ge110": [-1.05, 3.29, 0.04], "Ge106": [1.17, -3.3, 0.03], "Si109": [-3.43, -1.17, -0.08], "Si107": [3.52, 1.2, -0.05], "Si121": [-1.13, -2.34, 2.79], "Si130": [-2.32, 1.19, 2.8], "Si127": [2.45, -1.12, 2.76], "Si90": [-2.38, 1.12, -2.84], "Si122": [1.24, 2.39, 2.79], "Si82": [1.29, 2.36, -2.8], "Si81": [-1.18, -2.38, -2.84], "Ge87": [2.42, -1.15, -2.82], "Si96": [-0.57, -4.14, -1.42]}}, "change of HSE06's formation energy in a cell of twice the area, eV": -0.03}, {"charge": "−2", "formation_energy_eV": {"HSE06": 4.28, "HISS": 5.33, "r²SCAN": 3.74}, "in_HSE06": {"net_spin_moment_mu_B": 0, "atoms": [{"atom": "Si117", "bonds_angstrom": {"Si121": 2.376, "Si127": 2.391, "Ge106": 2.56, "Si112": 2.624}, "bond_angles_degrees": [97.1, 97.3, 101.2, 103.7, 104.6, 147.5], "iao_charge": 0.08, "iao_charge_in_the_clean_stack": 0.02}, {"atom": "Si112", "bonds_angstrom": {"Si122": 2.385, "Si130": 2.395, "Ge110": 2.534, "Si117": 2.624}, "bond_angles_degrees": [96.4, 96.6, 102.2, 102.8, 104.4, 147.8], "iao_charge": 0.08, "iao_charge_in_the_clean_stack": 0.02}, {"atom": "Si92", "bonds_angstrom": {"Si109": 2.353, "Si90": 2.358, "Si81": 2.36}, "bond_angles_degrees": [99.1, 102.5, 103.6], "iao_charge": -0.26, "iao_charge_in_the_clean_stack": 0.0}, {"atom": "Ge97", "bonds_angstrom": {"Si82": 2.412, "Si107": 2.43, "Ge87": 2.495}, "bond_angles_degrees": [94.4, 99.6, 99.8], "iao_charge": -0.26, "iao_charge_in_the_clean_stack": -0.07}], "distances_across_the_defect_angstrom": {"Si117–Si112": 2.62, "Si112–Ge97": 3.19, "Si117–Ge97": 3.29, "Si92–Ge97": 3.3, "Si117–Si92": 3.41, "Si112–Si92": 3.45}, "new_bonds_angstrom": {"Si112–Si117": 2.62}, "largest_move_of_a_host_atom_angstrom": {"within 5 Å": 0.59, "beyond": 0.21}, "localised_orbitals": [{"eV": 0.07, "spin": "both", "filling": 1.0, "share_on_the_near_atoms": 0.43, "largest_shares": {"Ge97": 0.07, "Si92": 0.07, "Si112": 0.04, "Si117": 0.04}}, {"eV": 0.51, "spin": "both", "filling": 1.0, "share_on_the_near_atoms": 0.6, "largest_shares": {"Si92": 0.17, "Ge97": 0.13, "Si107": 0.07, "Si109": 0.05}}], "included_correction_for_periodic_images_eV": 0.14, "near_atoms_angstrom": {"Si112": [-0.33, 1.25, 1.37], "Si117": [0.46, -1.25, 1.38], "Ge97": [1.53, 0.58, -1.13], "Si92": [-1.56, -0.57, -1.28], "Ge110": [-1.02, 3.28, 0.02], "Ge106": [1.14, -3.3, 0.01], "Si109": [-3.5, -1.2, -0.12], "Si130": [-2.29, 1.17, 2.75], "Si121": [-1.14, -2.34, 2.77], "Si90": [-2.37, 1.06, -2.78], "Ge87": [2.39, -1.1, -2.76], "Si127": [2.43, -1.11, 2.73], "Si107": [3.62, 1.24, -0.08], "Si122": [1.25, 2.38, 2.76], "Si81": [-1.23, -2.35, -2.81], "Si82": [1.33, 2.34, -2.77], "Si96": [-0.59, -4.14, -1.43]}}, "change of HSE06's formation energy in a cell of twice the area, eV": -0.05, "higher_forms_without_the_electronic_search": {"r²SCAN": [{"eV_higher": 0.23, "net_spin_moment_mu_B": 0, "new_bonds_angstrom": {"Si92–Ge97": 2.67}, "broken_bonds_angstrom": {"Si81–Si92": 2.71, "Si90–Si92": 2.67}}]}}], "charges_tried_and_not_held": {"HSE06": {"−3": "an electron lay in the stack's own empty states, wholly or in part"}, "r²SCAN": {"+2": "a hole lay in the stack's own filled states, wholly or in part", "+1": "a hole lay in the stack's own filled states, wholly or in part", "−3": "an electron lay in the stack's own empty states, wholly or in part", "−4": "an electron lay in the stack's own empty states, wholly or in part"}}, "agreement_of_the_functionals": {"formation_energies_of_one_sign": "3 of 3"}, "run_times": ["r²SCAN relaxation in our DFT code, 43 runs (239 to 240 atoms): 43 to 2,042 s each on 16 vCPUs (AMD EPYC, AMD EPYC 9755, Intel Xeon, Intel Xeon 6975P-C).", "search of the defect's forms with the learned potential PET-MAD, 2 runs (239 atoms): 254 to 297 s each on 16 vCPUs (AMD EPYC).", "r²SCAN single point with a search for lower states in our DFT code, 4 runs (239 to 240 atoms): 144 to 686 s each on 16 vCPUs (AMD EPYC, Intel Xeon, Intel Xeon 6975P-C).", "r²SCAN rough single points on the proposed forms in our DFT code, 4 runs (239 atoms): 33 to 232 s each on 16 vCPUs (AMD EPYC, Intel Xeon).", "r²SCAN relaxation in our DFT code, 2 runs (239 atoms): 14 to 19 s each on one H100.", "relaxations with a learned potential, and not DFT, 6 runs (239 atoms): 5 to 13 s each on one shared H100.", "HSE06 relaxation in our DFT code, 2 runs (240 to 480 atoms): 14 to 33 s each on one H200.", "HSE06 single point with a search for lower states in our DFT code (240 atoms): 37 s on one H200.", "HSE06 relaxation in our DFT code, 5 runs (239 atoms): 187 to 907 s each on 32 vCPUs (AMD EPYC, AMD EPYC 9755).", "HSE06 single point with a search for lower states in our DFT code, 3 runs (239 atoms): 40 to 48 s each on one H100.", "HISS single point with a search for lower states in our DFT code, 3 runs (239 atoms): 1,139 to 1,696 s each on 32 vCPUs (AMD EPYC, Intel Xeon).", "HISS single point with a search for lower states in our DFT code (240 atoms): 59 s on one H100.", "TASK single point with a search for lower states in our DFT code, 4 runs (239 to 240 atoms): 131 to 1,077 s each on 16 vCPUs (AMD EPYC, Intel Xeon).", "HSE06 single point with a search for lower states in our DFT code, 3 runs (239 atoms): 906 to 1,430 s each on 32 vCPUs (AMD EPYC, Intel Xeon).", "HSE06 relaxation in our DFT code, 3 runs (479 atoms): 53 to 95 s each on one H100."]}